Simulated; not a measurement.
{"formula": "YNb2O6", "space_group": "C2/m", "property": "electric field gradients and quadrupole couplings", "method": {"name": "r²SCAN", "program": "dft", "known_error": "In our tests on 74 crystals, none a known magnet or with a U, 83 quadrupole couplings lay typically 10% from the measured ones, but small ones can be far off, and in four salts with nearly degenerate d orbitals Fe's Mössbauer splittings were mostly 1.6 to 3 times too large."}, "notes": ["The gradients are for atoms at rest. Vzz is the tensor's principal value of largest size. A coupling is the size of eQVzz/h, for the isotope's tabulated quadrupole moment Q (Stone, IAEA, INDC(NDS)-0833, 2021). A site's number counts its element's sites in the structure's order.", "The gradients are those of the magnetic state, whose order, uneven filling of the orbitals or slight distortion can give a site a gradient or an asymmetry that the structure's symmetry forbids. Where it makes a site's atoms differ, the largest is given. An NQR line leaves out the hyperfine field of that order, which would split it.", "The remaining notes are on the crystal's structure and ground state.", "Without a U, r²SCAN can turn an insulating oxide or halide with moments into a metal.", "r²SCAN can give a metal moments that are too large, or that the real one lacks, and can choose the wrong order."], "caution": "Some of these results are doubtful; see the notes after them.", "structure": {"cell": {"a": 10.153, "b": 3.832, "c": 7.079, "beta": 117.36}, "sites": [["Y", "2a", 0, 0, 0], ["Nb", "4i", 0.1795, 0, 0.6255], ["O", "4i", 0.022, 0, 0.6945], ["O", "4i", 0.2826, 0, 0.4106], ["O", "4i", 0.3519, 0, 0.8945]], "relaxed_in": "r²SCAN", "starting_structure": "a calculated one from the Alexandria database"}, "values": {"sites": {"Y": {"Vzz_1e21_V_per_m2": 11.2, "asymmetry": 0.54}, "Nb": {"Vzz_1e21_V_per_m2": 6.23, "asymmetry": 0.35, "Vzz_axis": "at 24° to its shortest bond (to O)", "isotope": "93Nb", "quadrupole_coupling_size_MHz": 48.2, "highest_NQR_line_MHz": 7.95}, "O1": {"Vzz_1e21_V_per_m2": -0.54, "asymmetry": 0.21, "isotope": "17O", "quadrupole_coupling_size_MHz": 0.332, "highest_NQR_line_MHz": 0.099}, "O2": {"Vzz_1e21_V_per_m2": -2.24, "asymmetry": 0.85, "isotope": "17O", "quadrupole_coupling_size_MHz": 1.39, "highest_NQR_line_MHz": 0.375}, "O3": {"Vzz_1e21_V_per_m2": 1.72, "asymmetry": 0.53, "isotope": "17O", "quadrupole_coupling_size_MHz": 1.07, "highest_NQR_line_MHz": 0.305}}}, "ground_state": {"method": "r²SCAN", "program": "dft", "energy_above_hull_meV_per_atom": 98, "magnetic_order": "antiferromagnetic"}, "notes_on_the_results": {"notes": ["By Löwdin's projections, Nb's d orbitals hold 3.16 electrons, and dxy + dx²−y² − (dxz + dyz)/2 − dz² is +0.23, with z along the axis of Vzz. These counts move charge from anions to cations, so they compare only between sites with like neighbours, and to about 0.03 electron. A positive imbalance makes Vzz more positive, but uneven p orbitals, which aren't counted, often outweigh it.", "At Y, O1, O2 and O3, a coarser mesh of k-points may change the gradient by up to a quarter, or by 0.04 × 10²¹ V/m² where it is small.", "Where the asymmetry is near 1, Vzz's sign and axis say little."]}, "run_times": {"this_property": ["r²SCAN single point with electric field gradients, 2 runs (18 atoms, spin-polarised): 30 s (400 k-points) and 2.4 min (800 k-points) on 16 vCPUs (AMD EPYC).", "r²SCAN single point (18 atoms, 480 k-points, spin-polarised): 58 s on 16 vCPUs (AMD EPYC).", "Together these used 62 vCPU-minutes."]}}